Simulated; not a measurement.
{"formula": "V5S8", "space_group": "C2/m", "property": "quasiparticle band gap", "method": {"name": "G₀W₀ from HSE06, without phonons or spin–orbit coupling, but for the values that name the coupling", "program": "VASP 6.6.1", "known_error": "In our tests on 15 magnetic insulators of 3d metals, G₀W₀ from HSE06 was within 0.45 eV of the measured gap, mostly an optical one, in five of divalent manganese, and 0.8 to 1.8 eV too wide in the others, but in one more, which r²SCAN leaves nearly without a gap, it was 1.1 eV too narrow."}, "notes": ["Whether the gap is direct is judged in the zone of the magnetic cell, which is twice as large as the crystal's primitive cell and folds its bands.", "HSE06 can open a false gap in a magnetic chalcogenide, pnictide or intermetallic compound of V, Cr, Fe, Co or Ni that is really a metal, or make a real gap far too wide: in one of our tests three times the measured one.", "VASP gives the quasiparticle levels, in the ground state's magnetic order, and our own scripts extrapolate them in k-points and basis and interpolate them between k-points.", "The remaining notes are on the crystal's structure and ground state.", "r²SCAN can choose the wrong magnetic order, or give one to a crystal that really has none."], "caution": "The crystal's structure or ground state is in some doubt; see the notes after the results.", "values": {"band_gap_eV": 0.95, "gap_type": "indirect, but nearly direct", "least_direct_gap_eV": 1.07, "numerical_error_eV": 0.17, "band_gap_with_spin_orbit_eV": 0.95, "band_gap_in_HSE06_eV": 1.01, "quasiparticle_weight_at_valence_top": 0.72, "quasiparticle_weight_at_conduction_bottom": 0.71}, "structure": {"cell": {"a": 11.394, "b": 6.846, "c": 8.06, "beta": 134.03}, "sites": [["V", "2a", 0, 0, 0], ["V", "4h", 0, 0.2804, 0.5], ["V", "4i", 0.2776, 0, 0.0348], ["S", "4i", 0.0143, 0, 0.3187], ["S", "4i", 0.4437, 0, 0.6578], ["S", "8j", 0.2101, 0.2457, 0.1675]], "relaxed_in": "r²SCAN", "starting_structure": "a calculated one from the Materials Project"}, "ground_state": {"method": "r²SCAN", "program": "our DFT code", "energy_above_hull_meV_per_atom": 0, "band_gap_eV": 0.16, "magnetic_order": "antiferromagnetic"}, "notes_on_the_results": {"notes": ["In r²SCAN the conduction-band bottom lies elsewhere.", "By their charge within the atoms' spheres, the states at the top are 52% V d and 22% S p, and those at the bottom 61% V d and 12% S p. In these runs HSE06's own gap is 1.01 eV, and these two states lie 1.10 eV apart in it. The electrons' permittivity ε∞, in the RPA on HSE06's orbitals, is 9.4 on the finest mesh, and 10.1 on the one before. The quasiparticles' weights Z are 0.72 at the top and 0.71 at the bottom.", "Convergence: meshes of 2, 8 and 12 k-points, with the screening and the empty bands cut off at 100 eV, put the two edge states 0.98 eV apart. Extrapolating the mesh changes that by −0.01 eV, and extrapolating the basis by −0.02 eV. These steps are numerical, and only their sum is G₀W₀'s gap. The basis's effect was found by G₀W₀ from r²SCAN+U on a coarse mesh, in the chemical cell with parallel spins, with cutoffs of up to 360 eV, and carried to these states by a fit on their orbitals. The gap's numerical error is about ±0.17 eV, mostly from the basis.", "With spin–orbit coupling and the spins along c, the gap is 0.95 eV. The shifts are those of like states in self-consistent r²SCAN+U, at the edges' k-points and others near them in energy. That run has a U of 4 eV, starts from the collinear filling of the d orbitals, and tries no other.", "The remaining notes are on the crystal's structure and ground state.", "Only estimates put some other structures of this formula higher, so one may still be lower. They rest partly on a stored DFT result in our DFT code's r²SCAN+rVV10, shifted by a fit to the scale of our DFT code's r²SCAN, and partly on a structure that a learned potential relaxed, and DFT didn't.", "In its magnetic order, a distortion strains the crystal by up to 0.9% and shifts atoms by up to 0.07 Å, which is averaged out in the structure that is given.", "Calculated moments can open a gap as narrow as this crystal's in one that is really a metal, as r²SCAN's do in TaSe₂, though a real gap may also be wider."]}, "run_times": {"this_property": ["Our DFT code, r²SCAN single point with band energies (26 atoms, 96 k-points, bands at 4 k-points, spin-polarised): 27 s on 16 vCPUs (AMD EPYC).", "Our DFT code, HSE06 single point with band energies (26 atoms, 18 k-points, bands at 9 k-points, spin-polarised): 1.7 min on 16 vCPUs (AMD EPYC).", "Our DFT code, PBEsol+U single point, 6 runs (26 atoms, 8 k-points, spin-polarised): 12 to 24 s each on 4 vCPUs (AMD EPYC), summing to 1.9 min.", "Our DFT code, PBEsol+U search for the lowest filling of the orbitals (26 atoms, 8 k-points, spin-polarised, light settings): 2.3 min on 4 vCPUs (AMD EPYC).", "Our DFT code, HSE06 single point with band energies (26 atoms, 18 k-points, bands at 9 k-points, spin-polarised): 31 min on 16 vCPUs (AMD EPYC)."]}}